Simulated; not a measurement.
{"formula": "ZnSiN2", "space_group": "Pna2_1", "property": "surface energy and band edges", "of": {"face": "(1 1 0)", "terminations": ["Zn, with N at 0.21 Å beneath it as cut", "ZnN, with ZnN at 0.34 Å beneath it as cut"]}, "method": {"name": "r²SCAN on a slab", "program": "dft"}, "notes": ["The cut breaks 9.8 Zn–N (2.03 to 2.05 Å) and 4.9 Si–N (1.75 Å) bonds per nm², for the two new faces together.", "The slab's two sides differ, so its energy and stress are their means, and any pair of numbers is in the order of the terminations.", "The slab is bare and stoichiometric. A learned potential (PET-OMat) chose its cut.", "The remaining notes are on the crystal's structure and ground state.", "The gap in r²SCAN is typically 20 to 30% too narrow, by our tests."], "caution": "Some of these results are doubtful; see the notes after them.", "structure": {"cell": {"a": 5.235, "b": 6.254, "c": 5.022}, "sites": [["Zn", "4a", 0.0837, 0.1245, 0], ["Si", "4a", 0.0727, 0.6251, 0.0009], ["N", "4a", 0.0555, 0.5988, 0.3468], ["N", "4a", 0.1077, 0.1519, 0.4055]], "relaxed_in": "r²SCAN", "starting_structure": "a calculated one from the Materials Project", "slab": {"atoms": 80, "thickness_A": 20.1, "surface_cell": {"a": 5.02, "b": 8.16, "gamma": 90.0}}}, "values": {"mean_surface_energy_J_per_m2": null, "ionisation_energy_eV": null, "electron_affinity_eV": null}, "ground_state": {"method": "r²SCAN", "program": "dft", "energy_above_hull_meV_per_atom": 0, "magnetic_order": "none"}, "notes_on_the_results": {"notes": ["As cut, the slab has an electric field inside, from a polar cut or from charge that passes between its sides, and it wasn't relaxed. Another termination of this face needn't have one. Such a field tilts a slab's levels, and makes its energy depend on its thickness. So its figures are unreliable, and none is given as a value."], "on_the_method": {"known_error": "None applies, since it gives no value."}}, "run_times": {"this_property": ["The learned potential PET-OMat, first guess at the structure, which DFT may not use (16 atoms): 7 s on 4 vCPUs (Intel Xeon).", "The learned potential PET-OMat, screening and relaxations of candidate slabs, 3 runs (at most 128 atoms): from 1.7 min (1 face) to 12 min (14 faces) on 16 vCPUs (AMD EPYC), summing to 16 min.", "r²SCAN relaxation in a fixed cell, 8 runs (cell with vacuum): from 32 s (32 atoms, 12 k-points, 4 steps) to 3.9 min (48 atoms, 8 k-points, 5 steps) on 16 vCPUs, summing to 11 min.", "r²SCAN single point, 11 runs: from 13 s (16 atoms, 4×4×4 k-mesh) to 62 s (32 atoms, 16 k-points, cell with vacuum) on 4 vCPUs (Intel Xeon), summing to 6.3 min.", "r²SCAN single point, 10 runs: from 16 s (48 atoms, 16 k-points, cell with vacuum) to 9.2 min (80 atoms, 77 k-points, cell with vacuum) on 16 vCPUs, summing to 18 min.", "r²SCAN single point (160 atoms, 42 k-points, cell with vacuum): 17 min on 32 vCPUs (Intel Xeon).", "r²SCAN single point with band energies, 4 runs (cell with vacuum): from 44 s (48 atoms, 16 k-points, bands at 28 k-points) to 3.5 min (80 atoms, 12 k-points, bands at 22 k-points) on 16 vCPUs (AMD EPYC), summing to 7.3 min.", "r²SCAN single point with band energies, 2 runs (16 atoms, bands at 1 k-point): 10 s (36 k-points) and 12 s (54 k-points) on 4 vCPUs (Intel Xeon).", "HSE06 single point with band energies (16 atoms, 36 k-points, bands at 4 k-points): 45 s on 16 vCPUs (Intel Xeon).", "HSE06 single point, 4 runs (cell with vacuum): from 69 s (32 atoms, 6 k-points) to 4.2 min (32 atoms, 9 k-points) on 16 vCPUs, summing to 11 min.", "Together these used 26 vCPU-hours.", "These runs were for 6 cuts of its faces together."]}}